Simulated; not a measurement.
{"formula": "Ba4GeBr4", "space_group": "C2/m", "property": "relaxed structure and formation energy", "method": {"name": "r²SCAN+rVV10", "program": "dft"}, "notes": ["A learned potential took the relaxation's first steps, and DFT finished it. No distortion of lower symmetry was looked for, except any that an order of spins or orbitals brings, so the crystal may be unstable against one.", "The hull is built from a list of measured and predicted phases of these elements, in the same method. Most of those were relaxed by a learned potential and then loosely by DFT, which in a few left the potential's cell as it was.", "A label such as Ba1 counts that element's sites, in the structure's order.", "The formation energy is relative to bcc Ba, diamond Ge and solid Br₂."], "caution": "Some of these results are doubtful; see the notes after them.", "structure": {"cell": {"a": 16.396, "b": 4.945, "c": 8.915, "beta": 108.81}, "sites": [["Ba", "4i", 0.1666, 0, 0.2965], ["Ba", "4i", 0.417, 0, 0.1543], ["Ge", "2a", 0, 0, 0], ["Br", "4i", 0.2363, 0, 0.8221], ["Br", "4i", 0.389, 0, 0.5212]], "relaxed_in": "r²SCAN+rVV10", "before_relaxation": {"source": "a calculated one from the Alexandria database", "space_group": "C2/m", "cell": {"a": 16.383, "b": 4.859, "c": 11.915, "beta": 120.92}, "sites": [["Ba", "4i", 0.1968, 0, 0.2778], ["Ba", "4i", 0.4205, 0, 0.1054], ["Ge", "2a", 0, 0, 0], ["Br", "4i", 0.2042, 0, 0.8133], ["Br", "4i", 0.3743, 0, 0.6027]]}}, "values": {"formation_energy_eV_per_atom": -1.923, "energy_above_hull_meV_per_atom": 11, "cohesive_energy_eV_per_atom": 4.02, "band_gap_eV": 0.68, "gap_is_direct": false, "least_direct_gap_eV": 0.75, "density_g_per_cm3": 4.57, "volume_Å3_per_atom": 38.01, "magnetic_order": "none", "dimensions_of_bonding": 3, "is_polar": false, "nearest_neighbours_Å": {"Ba–Ge": 3.13, "Ba–Br": 3.25}, "neighbours": {"Ba1": "1 Ge at 3.13 Å and 5 Br (2 at 3.25, 2 at 3.29 and 1 at 3.55 Å)", "Ba2": "2 Ge at 3.33 Å and 5 Br (2 at 3.45, 1 at 3.54 and 2 at 3.58 Å)", "Ge": "6 Ba (2 at 3.13 and 4 at 3.33 Å) [octahedron, angles 84 to 96°]", "Br1": "5 Ba (2 at 3.29, 1 at 3.45 and 2 at 3.58 Å)", "Br2": "5 Ba at 3.25 to 3.55 Å"}, "lowest_mixture_of_other_formulas": [{"formula": "Ba3GeBr2", "space_group": "Fddd", "share_of_atoms": 0.667, "formation_energy_eV_per_atom": -1.623, "structure_is_by_analogy": true}, {"formula": "BaBr2", "space_group": "Pnma", "share_of_atoms": 0.333, "formation_energy_eV_per_atom": -2.556, "structure_is_from": "the Materials Project"}], "energy_above_that_mixture_meV_per_atom": 11}, "notes_on_the_results": {"notes": ["With a gap as narrow as this crystal's, r²SCAN+rVV10 can put the wrong valley lowest, as it does in Ge.", "The crystal's relaxation moved far from the starting structure.", "Through its 5 Br, Ba1 shares a face with 1 Ba, edges with 4 Ba, and corners with 9 Ba (Ba–Br–Ba 85 to 163°). Through its 5 Br, Ba2 shares a face with 1 Ba, edges with 3 Ba, and corners with 11 Ba (Ba–Br–Ba 85 to 163°). That count leaves out Ge.", "No moments survive from a start with parallel spins.", "The band gap is indirect, from Γ to the zone-boundary point k = (1, 0, 0). The least direct gap lies at the zone-boundary point k = (1, 0, 0). Here k is in the reciprocal axes of the conventional cell.", "At its size, the gap in r²SCAN+rVV10 is typically 20 to 40% too narrow, by our tests, and can be under half the real one."], "on_the_method": {"known_error": "On compounds with a large volume per atom in our tests, it missed measured formation enthalpies by 0.06 eV per atom and volumes by 1.7% on average. Its competing phases and elements may have used any of our builds. Put on one zero, their energies agreed within 0.13 meV per atom in nine of ten, but about one magnetic run in fifty ended in another state."}}, "run_times": {"relaxation_and_ground_state": ["The learned potential PET-MAD, first guess at the structure, which DFT may not use (9 atoms): 10 s on 4 vCPUs (AMD EPYC).", "r²SCAN+rVV10 single point (9 atoms, 30 k-points, spin-polarised): 13 s on 4 vCPUs (Intel Xeon).", "r²SCAN+rVV10 relaxation, 3 runs (9 atoms): from 10 s (120 k-points, 2 steps) to 35 s (48 k-points, 14 steps) on 16 vCPUs (Intel Xeon), summing to 56 s.", "r²SCAN+rVV10 single point with band energies (9 atoms, 80 k-points, bands at 137 k-points): 18 s on 16 vCPUs (Intel Xeon).", "r²SCAN+rVV10 single point with band energies (9 atoms, 80 k-points, bands at 15 k-points): 26 s on 4 vCPUs (Intel Xeon).", "Together these used 23 vCPU-minutes."]}}